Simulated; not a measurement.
{"formula": "Mg8CoSn2", "space_group": "C2/m", "property": "Mössbauer parameters", "of": {"nucleus": "119Sn"}, "method": {"name": "r²SCAN", "program": "dft", "known_error": "In our tests its isomer shifts missed 27 measured ones by 0.12 mm/s on average, and its splittings were typically a quarter off, and too large for tin(II)."}, "notes": ["The parameters are for atoms at rest. Velocities are for the γ ray of 23.87 keV. The splitting has the sign of eQVzz, for the excited level's tabulated quadrupole moment Q of −132 mb (Stone, IAEA, INDC(NDS)-0833, 2021).", "The hyperfine field rests on the calculated magnetic order, leaves out its orbital and dipolar parts, and isn't given as a value. At Sb in Pd₂MnSb it was 15% too large (Phys. Rev. C 13, OSTI 7362589).", "The isomer shift is against CaSnO₃ or SnO₂, from the density at the nucleus by a straight line that is fitted to the measured shifts of 27 sites. How well it ranks similar crystals hasn't been tested.", "Spin–orbit coupling is left out, which can move the gradients at and beside Sn. In our tests it moved some heavy elements' by next to nothing, and Bi's in Bi₂Se₃ by over half.", "The gradients are those of the magnetic state, whose order, uneven filling of the orbitals or slight distortion can give a site a gradient or an asymmetry that the structure's symmetry forbids.", "The remaining notes are on the crystal's structure and ground state.", "r²SCAN puts the magnetic metals Cr, Fe and Co too low in energy beside many of their compounds, so one that has been made can seem unstable, most of all where that element is among its competing phases.", "r²SCAN can give a metal moments that are too large, or that the real one lacks, and can choose the wrong order."], "values": {"sites": {"Sn": {"isomer_shift_mm_per_s": 2.0, "quadrupole_splitting_mm_per_s": 0.2, "Vzz_1e21_V_per_m2": -2.38, "asymmetry": 0.34, "Vzz_axis": "along b", "contact_hyperfine_field_T": null}}}, "structure": {"cell": {"a": 15.946, "b": 4.78, "c": 6.797, "beta": 114.95}, "sites": [["Mg", "4i", 0.1281, 0, 0.388], ["Mg", "4i", 0.1343, 0, 0.8844], ["Mg", "4i", 0.3203, 0, 0.8117], ["Mg", "4i", 0.4976, 0, 0.2236], ["Co", "2a", 0, 0, 0], ["Sn", "4i", 0.3199, 0, 0.3206]], "relaxed_in": "r²SCAN", "starting_structure": "a calculated one from the Alexandria database"}, "ground_state": {"method": "r²SCAN", "program": "dft", "energy_above_hull_meV_per_atom": 113, "magnetic_order": "antiferromagnetic"}, "notes_on_the_results": {"notes": ["At Sn the calculation gives a contact hyperfine field of size 1.8 T.", "By Löwdin's projections, Sn's valence shell holds 1.79 s and 4.40 p electrons, of which the p orbital along the axis of Vzz holds 1.46 electrons, and the two across it 1.47 each on average. These counts move charge from anions to cations, so they compare only between sites with like neighbours, and to about 0.03 electron. In our tests an imbalance of under 0.2 electron followed the gradient poorly. In a few test crystals an s electron was worth about +3.6 mm/s of shift, and a p electron −0.4."]}, "run_times": {"this_property": ["r²SCAN single point with electric field gradients, 2 runs (22 atoms, spin-polarised): 2.9 min (216 k-points) and 7.1 min (480 k-points) on 16 vCPUs (AMD EPYC).", "r²SCAN single point (22 atoms, 216 k-points, spin-polarised): 4.2 min on 16 vCPUs (AMD EPYC).", "Together these used 3.8 vCPU-hours."]}}